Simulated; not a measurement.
{"formula": "Ca2NbVO6", "space_group": "P2_1/c", "property": "effective masses", "method": {"name": "r²SCAN+U without spin–orbit coupling or phonons, as the bare bands' conductivity masses, averaged over each edge's carriers at 300 K", "program": "The DFT code and BoltzTraP2 26.3.1"}, "notes": ["A carrier's mass is the harmonic mean over directions.", "The distance to the next band is the least at one k-point, among the states within 0.1 eV of the edge.", "The masses are averaged over magnetic domains.", "The moments are held in their order, which a real crystal may have lost at 300 K. Another order, even of nearly the same energy, can halve or double a heavy mass.", "These masses can depend strongly on the U, and with the same U two codes differed by a quarter in one of our tests. Real carriers in such a crystal may hop as small polarons, which are left out.", "The remaining notes are on the crystal's structure and ground state.", "In our tests on oxides, the gap in r²SCAN with a U missed measured ones by 0.5 eV on average, and was about as often too wide as too narrow.", "r²SCAN+U can choose the wrong magnetic order, or give one to a crystal that really has none."], "caution": "Some of these results are doubtful; see the notes after them.", "values": {"electron_mass_mₑ": 1.2, "electron_masses_by_direction_mₑ": {"at 2° from the normal to the ab plane": 0.89, "along b": 1.4, "at 2° from a": 1.5}, "electron_density_of_states_mass_mₑ": 1.9, "effective_density_of_conduction_states_at_300_K_per_cm3": 6.4e+19, "distance_to_the_next_conduction_band_of_its_spin_eV": 0.15, "hole_mass_mₑ": 7.7, "hole_masses_by_direction_mₑ": {"at 9° from c": 7.3, "along b": 7.3, "at 9° from the normal to the bc plane": 8.8}, "hole_density_of_states_mass_mₑ": 9.4, "effective_density_of_valence_states_at_300_K_per_cm3": 7.3e+20, "distance_to_the_next_valence_band_of_its_spin_eV": 0.01}, "structure": {"cell": {"a": 5.44, "b": 5.563, "c": 9.417, "beta": 125.25}, "sites": [["Ca", "4e", 0.2631, 0.048, 0.751], ["Nb", "2a", 0, 0, 0], ["V", "2d", 0.5, 0, 0.5], ["O", "4e", 0.1634, 0.0255, 0.2507], ["O", "4e", 0.2477, 0.7129, 0.0479], ["O", "4e", 0.3393, 0.2073, 0.0446]], "relaxed_in": "r²SCAN+U (U = 1 eV on V)", "starting_structure": "a calculated one from the Alexandria database"}, "ground_state": {"method": "r²SCAN+U", "program": "dft", "energy_above_hull_meV_per_atom": 0, "magnetic_order": "antiferromagnetic"}, "notes_on_the_results": {"notes": ["The gap of these bands, 1.06 eV, is well under HSE06's, 2.30, but HSE06 can overstate the gaps of such compounds, so either may be the nearer.", "The magnetic cell is twice as large as the crystal's primitive cell. That folds the bands, so the next band can be the same one, brought from another wavevector.", "A check of the slopes at some points suggests that the interpolation makes the holes about 10% too heavy."], "on_the_method": {"known_error": "We have no test on magnets or on bands as narrow as its holes', whose masses depend strongly on the functional and the U, and whose real carriers often hop as small polarons."}}, "run_times": {"this_property": ["r²SCAN+U single point with band energies, 5 runs (40 atoms, 96 k-points, spin-polarised): from 85 s (bands at 68 k-points) to 3.4 min (bands at 320 k-points) on 16 vCPUs (AMD EPYC), summing to 14 min.", "BoltzTraP2, band interpolation and Boltzmann transport (40 atoms, 14 bands, 593 irreducible k-points): 9 s on 4 vCPUs (AMD EPYC).", "Together these used 3.7 vCPU-hours."]}}